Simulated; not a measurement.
{"property": "adsorption energy", "adsorbate": "AlMe2Cl", "adsorbate_name": "chlorodimethylaluminium", "adsorbate_formula": "C2H6AlCl", "surface": "Pt(111), with a quarter layer of O in fcc hollows (2×2)", "series": ["Adsorption of the methylaluminium chlorides on Pt(111), with a quarter layer of O in fcc hollows (2×2), changing the number of Cl", "Adsorption of compounds of Al on Pt(111), with a quarter layer of O in fcc hollows (2×2), changing the ligands", "Adsorption of AlMe2Cl on metals with adsorbed O, changing the metal, with its usual cover of O"], "definition": "The energy of the slab with one adsorbate, less those of the relaxed clean slab and the free adsorbate, so that a negative one means binding. It has no zero-point, thermal or spin–orbit term.", "method": "Plane-wave PAW DFT, with a dipole correction and Gaussian smearing of 0.2 eV, extrapolated to none. r²SCAN+rVV10 relaxed the slabs at a cutoff of 570 eV with a shifted 2×2 mesh, and their energies are single points with a Γ-centred 3×3 mesh. rev-vdW-DF2 and vdW-DF2 each relaxed the lowest structure and its references again, with no search of its own (so a looser form may be lower in it) and with the slab scaled to its own lattice, at 510 eV (570 for vdW-DF2). The free adsorbate is in a box, at Γ with 0.01 eV of smearing, relaxed from a conformer that the learned potential OrbMol chose. The DFT code's cutoffs are the middle of a smooth edge, and its single points have its search for lower electronic states. The slab's runs have no spin.", "slab": "The slab was cut from the bulk crystal, with 4 atomic layers. The lowest 2 are held at the bulk's places. Its cell has 64 Pt and 4 O, and one adsorbate on one side, which is 0.94 per nm².", "search": "The learned potential PET-MAD with D3 and another learned potential proposed poses from 240 starts and 48 further moves. DFT took a few steps in 12 trials, and went on to relax 4. The search was for the whole molecule, and didn't look for its reactions, whose products may lie much lower. Starts were put in contact, so a barrier may lie between the gas and a structure here.", "known_errors": "This sort of face wasn't checked against measurements. On others r²SCAN+rVV10 mostly bound small adsorbates too strongly, with mean errors of 23% for atoms, radicals and CO on bare metals, 31% for other molecules there and 41% on bare conducting compounds. Against the RPA on its own structures, on Cu, Ru, Mo and TiN, r²SCAN+rVV10 bound molecules more strongly by 0.42 eV on average (44%, in 38 cases), and atoms and radicals by 0.45 eV (12%, in 17). rev-vdW-DF2 did so by 21% and 13%. In 70 random cases, two searches that were at least as thorough as this one differed by over 0.05 eV in five (by up to 1.2 eV, or about 50%), and in a sixth only one of them found a minimum with the molecule whole. So a lower structure is missed in a few per cent or more. In 25 cases, 1.3 to 2 times the area moved the energy by 0.02 eV on average (1%), and 0.19 at most. On ten metallic faces two more held layers moved CO's and O's energies by 0.06 eV on average (2%), and by 0.13 at most.", "notes": ["The energies count from a single molecule, but its vapour can be largely dimers or larger clusters, from which it would bind less strongly."], "adsorption_energy_eV": {"r²SCAN+rVV10": -1.94, "rev-vdW-DF2": -1.66, "vdW-DF2": -1.39}, "agreement": "The 3 functionals agree on the sign. They span 0.55 eV, or 28% of r²SCAN+rVV10's value.", "the_same_from_half_of_[AlMe2Cl]2_eV": {"r²SCAN+rVV10": -1.22, "rev-vdW-DF2": -1.02, "vdW-DF2": -0.87}, "lower_product_from_another_start": {"about": "So in r²SCAN+rVV10 the whole adsorbate is at best metastable. The barrier to this wasn't calculated and may be high, and other products may lie lower.", "binding": "It is split into CH3AlCl (bonded to the surface's O and Pt) and CH3 (bonded to the surface's O). Within the adsorbate 1 Al–C bond opened. Within the slab 2 Pt–O bonds opened.", "energy_from_the_same_zero_eV": {"r²SCAN+rVV10": -3.55, "rev-vdW-DF2": -3.26, "vdW-DF2": -2.59}}, "log10_of_the_desorption_rate_per_s": {"about": "Only an estimate, which takes the binding energy for the barrier. Its prefactor of 1e16 per second is assumed, and could be off by two or three powers of ten. Each 0.1 eV of error in the energy is about another, and r²SCAN+rVV10 mostly binds too strongly, so the true rate is probably higher, and may lie outside the range. A reaction may come first.", "150 °C": {"r²SCAN+rVV10": -7, "range_over_the_functionals": [-7, -1]}, "300 °C": {"r²SCAN+rVV10": -1, "range_over_the_functionals": [-1, 4]}}, "in_r²SCAN+rVV10": {"geometry": {"about": "A bond here is a distance within 0.4 Å of the sum of two covalent radii, or 0.3 Å with H.", "binding": "Its Al is bonded to 1 O of the surface; its Cl is bonded to 1 Pt of the surface.", "bonds_to_the_surface": {"adsorbate Al (which had bonds to 2 C and 1 Cl) to surface O (which had bonds to 3 Pt)": {"ang": [1.85], "bond_index_ICOBI": [0.49]}, "adsorbate Cl (which had bonds to 1 Al) to surface Pt": {"ang": [2.43], "bond_index_ICOBI": [0.29]}}, "height_of_its_lowest_Cl_over_the_outermost_O_ang": 1.23, "its_most_changed_bonds_free_and_adsorbed_ang": {"Al–Cl": [[2.112, 2.339]], "Al–C": [[1.937, 1.948], [1.937, 1.947]]}, "angles_free_and_adsorbed_deg": {"at its bonded Al": [[116.4, 116.5, 127.1], [106.7, 106.8, 128.9]]}, "largest_move_in_the_slab_but_for_H_ang": {"Pt": 0.1}, "shortest_distance_to_its_periodic_images_ang": 5.99}, "parts_of_the_energy_eV": {"straining_the_slab": 0.22, "straining_the_adsorbate": 0.68, "between_its_periodic_images_without_the_slab": -0.02, "joining_the_two_in_those_shapes": -2.82}, "rVV10's_term_within_the_whole_eV": -0.52, "bader_charges_e": {"net_on_the_adsorbate's_atoms": 0.3, "at_its_closest_bonds_before_and_after": {"adsorbate Al (which had bonds to 2 C and 1 Cl)": [2.36, 2.42], "surface O (which had bonds to 3 Pt)": [-0.74, -1.1], "adsorbate Cl (which had bonds to 1 Al)": [-0.85, -0.61], "surface Pt": [-0.06, 0.08]}}, "dipole_of_the_free_adsorbate_debye": 2.09, "work_function_clean_and_covered_eV": [5.89, 5.79], "d_band_centre_of_the_clean_site_from_the_fermi_level_eV": {"Pt": -2.42}, "structure": {"about": "In Å, from the slab's nearest atom, with z along the outward normal.", "cell_ang": [[11.102, 0.0, 0.0], [-5.551, 9.615, 0.0], [0.0, 0.0, 29.0]], "adsorbate": ["Al -0.57 -0.31 1.73", "C 0.66 -1.61 2.49", "H 0.69 -2.53 1.90", "H 0.40 -1.89 3.51", "H 1.68 -1.21 2.52", "C -1.11 1.42 2.44", "H -0.27 2.12 2.45", "H -1.48 1.35 3.47", "H -1.91 1.87 1.84", "Cl -2.53 -1.47 1.21"], "nearest_atoms_of_the_slab": ["O 0.00 0.00 0.00", "Pt -2.71 -1.57 -1.21", "Pt -1.40 0.89 -1.28", "Pt 0.07 -1.65 -1.27", "Pt -2.74 3.20 -1.18", "Pt 1.40 -3.96 -1.19", "O -5.50 0.03 -0.03", "O -2.72 -4.78 -0.03", "O -2.72 4.84 -0.02", "Pt -1.29 -3.97 -1.18", "Pt -4.09 0.88 -1.19", "Pt 1.50 0.87 -1.21", "Pt -5.51 -1.63 -1.17", "Pt -4.17 -3.96 -1.18"]}}, "as_the_other_functionals_relaxed_it": {"rev-vdW-DF2": {"lattice_longer_by_percent": 0.7, "bond_from_its_Al_to_O_ang": 1.87}, "vdW-DF2": {"lattice_longer_by_percent": 4.9, "bond_from_its_Al_to_O_ang": 1.89}}, "orbital_levels_from_the_vacuum_eV": {"about": "An empty level within 1.2 eV of the vacuum is left out.", "r²SCAN+rVV10": {"free_adsorbate": {"highest_filled": -6.88}}}, "runs_below": "They are those on the slab with its adsorbate, and any that ran out of memory. The references' had like inputs, and are left out with their warnings. The first steps were stopped after six on purpose, which the DFT code can call a failure.", "run_times": ["relaxations with a learned potential, and not DFT (78 atoms): 28 s on one shared H100.", "search for poses with the learned potential PET-MAD-S 1.6.0 and D3 (78 atoms): 1,356 s on 16 vCPUs (AMD EPYC).", "r²SCAN+rVV10 first steps from several poses in the DFT code, 4 runs (78 atoms): 795 to 1,529 s each on 8 vCPUs (AMD EPYC).", "r²SCAN+rVV10 relaxation, 4 runs (78 atoms): 135 to 601 s each on 8 vCPUs (Intel Xeon).", "r²SCAN+rVV10 single point, 3 runs (78 atoms): 745 to 1,404 s each on 8 vCPUs (AMD EPYC).", "rev-vdW-DF2 relaxation, 2 runs (78 atoms): 273 to 358 s each on 8 vCPUs (AMD EPYC).", "rev-vdW-DF2 single point, 2 runs (78 atoms): 145 to 165 s each on 8 vCPUs (AMD EPYC).", "vdW-DF2 relaxation, 2 runs (78 atoms): 501 to 1,032 s each on 8 vCPUs (AMD EPYC).", "vdW-DF2 single point, 2 runs (78 atoms): 131 to 133 s each on 16 vCPUs (AMD EPYC).", "run in the DFT code that needed more memory: 62 s on 8 vCPUs (AMD EPYC)."]}